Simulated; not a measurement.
{"formula": "Sr2MnMoO6", "space_group": "I4/m", "property": "surface energy and band edges", "of": {"face": "(0 0 1)", "termination": "half a plane of Sr, with O at 0.16 Å beneath it as cut"}, "method": {"name": "r²SCAN+U (U = 1.7 eV on Mn and 2.7 eV on Mo) on a slab", "program": "dft", "known_error": "Magnets with a gap are untested, and on ten faces of other crystals ionisation energies were on average 0.8 eV too low in r²SCAN and 0.4 eV off in HSE06, and up to 1.7 and 1.1 too low. No slab in those tests had a U."}, "notes": ["Those differ slightly, which adds to the error of any difference between the runs, and can by itself fail a check.", "The slab was started in the crystal's magnetic order, and no other was tried at the face.", "The moments are sizes, for each element's outermost atoms, however deep those lie. Each is within a sphere whose radius is about 0.4 of its atom's shortest bond, so a change in that bond at the face changes the value by that alone.", "The cut leaves half of one plane on each side, and a face that ends in a whole plane can have very different values.", "The cut breaks 39.8 Sr–O (2.59 to 3.08 Å) and 6.6 Mn–O (2.21 Å) bonds per nm², for the two new faces together.", "In the slab's middle, the orbitals that have a U started from the crystal's own filling. Near its faces they went on from a thinner slab's, which had started from that too. The free atoms were slightly shaken. The outer ions' other fillings weren't searched, and one may lie lower.", "The slab is bare and stoichiometric. A learned potential (PET-OMat) chose its cut and starting positions, from which r²SCAN+U relaxed it, with its middle held. A reconstruction may have been missed.", "The remaining notes are on the crystal's structure and ground state.", "The gap in r²SCAN+U may be too narrow, but a U on Mo or W can also open a gap in a crystal that is really a metal.", "r²SCAN+U can choose the wrong magnetic order, or give one to a crystal that really has none."], "caution": "The crystal's structure or ground state is in some doubt; see the notes after the results.", "structure": {"cell": {"a": 5.489, "c": 8.206}, "sites": [["Sr", "4d", 0, 0.5, 0.25], ["Mn", "2a", 0, 0, 0], ["Mo", "2b", 0, 0, 0.5], ["O", "4e", 0, 0, 0.2695], ["O", "8h", 0.2008, 0.2904, 0]], "relaxed_in": "r²SCAN+U (U = 1.7 eV on Mn and 2.7 eV on Mo)", "starting_structure": "a calculated one from the Materials Project", "slab": {"atoms": 100, "thickness_A": 20.5, "surface_cell": {"a": 7.76, "b": 7.77, "gamma": 90.0}}}, "values": {"surface_energy_J_per_m2": 1.11, "ionisation_energy_eV": 2.66, "electron_affinity_eV": 1.89, "gap_at_face_eV": 0.76, "tensile_surface_stress_averaged_over_directions_N_per_m": -1.9, "outer_atoms_move_out_from_slab_middle_A": {"Sr": -0.49}, "moment_within_spheres_of_topmost_atoms_μB": {"Mo": 0.48, "Mn": 3.13}, "their_moment_within_spheres_in_the_crystal_μB": {"Mo": 0.49, "Mn": 3.36}}, "ground_state": {"method": "r²SCAN+U", "program": "dft", "energy_above_hull_meV_per_atom": 21, "magnetic_order": "antiferromagnetic"}, "notes_on_the_results": {"notes": ["A calculation of the band edges in HSE06 failed, since the slab's spins changed in one of its runs.", "Another cut of this face gives 1.08 J/m², as the mean of its two sides.", "The remaining notes are on the crystal's structure and ground state.", "Started from a learned potential's guess instead, DFT relaxes the crystal into another form, with space group I4/m and 12.82 Å³ per atom, which is 17 meV per atom lower.", "The crystal lies 21 meV per atom above another structure of this formula, a measured one (COD 1532956) in space group P2_1/c."]}, "run_times": {"this_property": ["The learned potential PET-OMat, first guess at the structure, which DFT may not use (20 atoms): 9 s on 4 vCPUs (AMD EPYC).", "The learned potential PET-OMat, screening and relaxations of candidate slabs, 4 runs: from 89 s (at most 96 atoms, 1 face) to 14 min (at most 200 atoms, 6 faces) on 16 vCPUs (AMD EPYC), summing to 22 min.", "r²SCAN+U relaxation in a fixed cell, 12 runs (spin-polarised): from 54 s (20 atoms, 120 k-points, 6 steps) to 20 min (80 atoms, 9 k-points, cell with vacuum, 27 steps) on 16 vCPUs, summing to 73 min.", "r²SCAN+U single point, 17 runs (spin-polarised): from 15 s (20 atoms, 120 k-points) to 5.2 min (120 atoms, 12 k-points, cell with vacuum) on 16 vCPUs, summing to 36 min.", "r²SCAN+U single point with band energies, 6 runs (spin-polarised): from 8 s (20 atoms, 32 k-points, bands at 1 k-point) to 8.3 min (120 atoms, 12 k-points, bands at 17 k-points, cell with vacuum) on 16 vCPUs, summing to 29 min.", "HSE06 single point with band energies (20 atoms, 32 k-points, bands at 3 k-points, spin-polarised): 70 s on 16 vCPUs (AMD EPYC).", "PBEsol+U single point, 2 runs (20 atoms, 12 k-points, spin-polarised): 5 to 10 s each on 4 vCPUs (AMD EPYC).", "PBEsol+U search for the lowest filling of the orbitals (20 atoms, 12 k-points, spin-polarised, light settings): 45 s on 4 vCPUs (AMD EPYC).", "HSE06 single point with band energies (20 atoms, 32 k-points, bands at 3 k-points, spin-polarised): 3.4 min on 16 vCPUs (AMD EPYC).", "HSE06 single point, 2 runs (spin-polarised, cell with vacuum): 2.3 h (60 atoms, 9 k-points) and 3.1 h (80 atoms, 4 k-points) on 32 vCPUs (Intel Xeon).", "HSE06 single point, with its SCF unconverged, 2 runs (60 atoms, 6 k-points, spin-polarised, cell with vacuum): 16 to 42 min each on 16 vCPUs (AMD EPYC).", "r²SCAN+U single point, 2 runs (100 atoms, spin-polarised, cell with vacuum): 10 min (16 k-points) and 2.1 h (49 k-points) on 32 vCPUs.", "HSE06 single point, unfinished (60 atoms, 9 k-points, spin-polarised, cell with vacuum): 20 h on 16 vCPUs (Intel Xeon).", "Together these used 625 vCPU-hours.", "These runs were for 5 cuts of its faces together."]}}